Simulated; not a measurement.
{"formula": "Hg3TaSe2F6", "space_group": "C2/m", "property": "effective masses", "method": {"name": "r²SCAN+rVV10 without spin–orbit coupling or phonons, as the bare bands' conductivity masses, averaged over each edge's carriers at 300 K", "program": "The DFT code and BoltzTraP2 26.3.1", "known_error": "We have no test on magnets, whose masses depend strongly on the functional."}, "notes": ["A carrier's mass is the harmonic mean over directions.", "The distance to the next band is the least at one k-point, among the states within 0.1 eV of the edge.", "The masses are averaged over magnetic domains.", "The moments are held in their order, which a real crystal may have lost at 300 K. Another order, even of nearly the same energy, can halve or double a heavy mass.", "The remaining notes are on the crystal's structure and ground state.", "r²SCAN+rVV10 can choose the wrong magnetic order, or give one to a crystal that really has none."], "caution": "Some of these results are doubtful; see the notes after them.", "structure": {"cell": {"a": 14.685, "b": 7.229, "c": 4.669, "beta": 102.79}, "sites": [["Hg", "2a", 0, 0, 0], ["Hg", "4f", 0.25, 0.25, 0.5], ["Ta", "2d", 0, 0.5, 0.5], ["Se", "4i", 0.1966, 0, 0.1366], ["F", "4i", 0.4168, 0, 0.7607], ["F", "8j", 0.0758, 0.3106, 0.7171]], "relaxed_in": "r²SCAN+rVV10", "starting_structure": "a calculated one from the Alexandria database"}, "values": {"electron_mass_mₑ": 1.5, "electron_masses_by_direction_mₑ": {"along b": 0.86, "at 12° from a": 1.9, "at 12° from the normal to the ab plane": 3.2}, "electron_mass_within_layers_mₑ": 1.3, "electron_density_of_states_mass_mₑ": 2.4, "effective_density_of_conduction_states_at_300_K_per_cm3": 9.4e+19, "distance_to_the_next_conduction_band_of_its_spin_eV": 0.73, "hole_mass_mₑ": 1.9, "hole_masses_by_direction_mₑ": {"along b": 1.2, "at 3° from the normal to the bc plane": 1.8, "at 3° from c": 4.3}, "hole_mass_within_layers_mₑ": 1.5, "hole_density_of_states_mass_mₑ": 2.6, "effective_density_of_valence_states_at_300_K_per_cm3": 1e+20, "distance_to_the_next_valence_band_of_its_spin_eV": 2.3}, "ground_state": {"method": "r²SCAN+rVV10", "program": "dft", "energy_above_hull_meV_per_atom": 17, "magnetic_order": "antiferromagnetic"}, "notes_on_the_results": {"notes": ["The gap of these bands, 0.14 eV, is well under HSE06's, 0.55, so their edges may be other states than the real ones, or have other shapes.", "The magnetic cell is twice as large as the crystal's primitive cell. That folds the bands, so the next band can be the same one, brought from another wavevector.", "The remaining notes are on the crystal's structure and ground state.", "In its magnetic order, a distortion strains the crystal by up to 0.3% and shifts atoms by up to 0.01 Å, which is averaged out in the structure that is given.", "The ground state's band edges weren't searched for again with spin–orbit coupling, so its gap with that may be too wide.", "In r²SCAN+rVV10, a gap as narrow as this crystal's is often half the real one, or less."]}, "run_times": {"this_property": ["r²SCAN+rVV10 single point with band energies, 6 runs (24 atoms, 192 k-points, spin-polarised): from 92 s (bands at 63 k-points) to 5.8 min (bands at 294 k-points) on 16 vCPUs (Intel Xeon), summing to 23 min.", "BoltzTraP2, band interpolation and Boltzmann transport (24 atoms, 4 bands, 583 irreducible k-points): 6 s on 4 vCPUs (AMD EPYC).", "Together these used 6.2 vCPU-hours."]}}